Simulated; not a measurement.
{"formula": "La2ScGaO6", "space_group": "P2_1/c", "property": "spin–orbit splittings at the band edges", "method": {"name": "r²SCAN with spin–orbit coupling", "program": "dft", "known_error": "In our tests on 11 semiconductors with no atom heavier than tellurium, r²SCAN's split-off energies were typically 5% under the measured ones (in Carrier and Wei, arXiv:cond-mat/0403409), while its gaps are usually too narrow, and its spin splittings have had only one test against measurement (Sakano et al., arXiv:1205.3005)."}, "notes": ["The bands, and so the gap, were made self-consistent with spin–orbit coupling, with no atom moved.", "The crystal has an inversion, which with time reversal keeps every level twofold, so no band's spins are split.", "Coordinates of k are in the reciprocal axes of the conventional cell.", "The remaining notes are on the crystal's structure and ground state.", "The gap in r²SCAN is typically 20 to 30% too narrow, by our tests."], "values": {"r²SCAN_gap_without_the_coupling_eV": 4.85, "r²SCAN_gap_with_the_coupling_eV": 4.85, "valence_top_at": "zone-boundary point k = (0.5, 0, 0)", "conduction_bottom_at": "zone-boundary point k = (0.5, 0, 0)", "valence_spin_splitting_meV": 0, "valence_spin_splitting_coefficient_α_eV_Å": 0, "conduction_spin_splitting_meV": 0, "conduction_spin_splitting_coefficient_α_eV_Å": 0}, "structure": {"cell": {"a": 5.601, "b": 5.644, "c": 9.705, "beta": 125.02}, "sites": [["La", "4e", 0.2592, 0.0345, 0.7507], ["Sc", "2a", 0, 0, 0], ["Ga", "2d", 0.5, 0, 0.5], ["O", "4e", 0.1731, 0.0193, 0.2559], ["O", "4e", 0.2643, 0.7078, 0.0441], ["O", "4e", 0.3374, 0.2181, 0.0444]], "relaxed_in": "r²SCAN", "starting_structure": "a calculated one from the Alexandria database"}, "ground_state": {"method": "r²SCAN", "program": "dft", "energy_above_hull_meV_per_atom": 9, "magnetic_order": "none"}, "notes_on_the_results": {"notes": ["Without the coupling, neither edge is a threefold level that lies clear of the other bands, so no split-off energy is given."]}, "run_times": {"this_property": ["r²SCAN+SOC single point with band energies (20 atoms, 36 k-points, with a search for the band edges over many further k-points): 22 s on 16 vCPUs (AMD EPYC)."]}}